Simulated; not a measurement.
{"formula": "Sb2P4O13", "space_group": "C2/c", "property": "Mössbauer parameters", "of": {"nucleus": "121Sb"}, "method": {"name": "r²SCAN+rVV10", "program": "dft", "known_error": "In our tests its isomer shifts missed 16 measured ones by 0.5 mm/s on average, and its quadrupole couplings missed 83 measured ones of various elements, three of them Sb's, by 10% in the median."}, "notes": ["The parameters are for atoms at rest. Velocities are for the γ ray of 37.13 keV. The coupling is eQVzz, for the ground level's tabulated quadrupole moment Q of −543 mb (Stone, IAEA, INDC(NDS)-0833, 2021).", "The isomer shift is against InSb, from the density at the nucleus by a straight line that is fitted to the measured shifts of 16 sites. In our tests that line put InSb itself at +0.47 mm/s, and not at zero. How well it ranks similar crystals hasn't been tested.", "Spin–orbit coupling is left out, which can move the gradients at and beside Sb. In our tests it moved some heavy elements' by next to nothing, and Bi's in Bi₂Se₃ by over half.", "The remaining notes are on the crystal's structure and ground state.", "The gap in r²SCAN+rVV10 is typically 20 to 30% too narrow, by our tests."], "values": {"sites": {"Sb": {"isomer_shift_mm_per_s": -8.53, "quadrupole_coupling_mm_per_s": 11.89, "Vzz_1e21_V_per_m2": -27.1, "asymmetry": 0.15, "Vzz_axis": "at 47° to its shortest bond (to O)"}}}, "structure": {"cell": {"a": 11.96, "b": 6.713, "c": 13.45, "beta": 107.49}, "sites": [["Sb", "8f", 0.2016, 0.0108, 0.0728], ["P", "8f", 0.0136, 0.3759, 0.3621], ["P", "8f", 0.2266, 0.4905, 0.6612], ["O", "4e", 0, 0.2812, 0.25], ["O", "8f", 0.0042, 0.2162, 0.4343], ["O", "8f", 0.0929, 0.4712, 0.6601], ["O", "8f", 0.118, 0.484, 0.8893], ["O", "8f", 0.2009, -0.0037, 0.7241], ["O", "8f", 0.2442, 0.3245, 0.1034], ["O", "8f", 0.2513, 0.3088, 0.6053]], "relaxed_in": "r²SCAN+rVV10", "starting_structure": "a guess, made by putting other elements into another crystal's structure, and relaxing or resizing it with learned potentials"}, "ground_state": {"method": "r²SCAN+rVV10", "program": "dft", "energy_above_hull_meV_per_atom": 0, "magnetic_order": "none"}, "notes_on_the_results": {"notes": ["By Löwdin's projections, Sb's valence shell holds 1.81 s and 1.55 p electrons, of which the p orbital along the axis of Vzz holds 0.66 electrons, and the two across it 0.45 each on average. These counts move charge from anions to cations, so they compare only between sites with like neighbours, and to about 0.03 electron. In our tests such counts followed large changes of a gradient, but not always those of about 10%. In a few test crystals an s electron was worth about −19 mm/s of shift, and a p electron +1."]}, "run_times": {"this_property": ["r²SCAN+rVV10 single point with electric field gradients (38 atoms, 72 k-points): 21 s on 16 vCPUs (AMD EPYC).", "r²SCAN+rVV10 single point (38 atoms, 72 k-points): 25 s on 16 vCPUs (AMD EPYC).", "Together these used 12 vCPU-minutes."]}}